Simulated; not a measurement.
{"formula": "Ca2CuGa2", "space_group": "C2/m", "property": "relaxed structure and formation energy", "method": {"name": "r²SCAN", "program": "dft", "known_error": "On alloys and other crystals with few anions or none in our tests, it missed measured formation enthalpies by 0.05 eV per atom and volumes by 1.5% on average. Its competing phases and elements may have used any of our builds. Put on one zero, their energies agreed within 0.13 meV per atom in nine of ten, but about one magnetic run in fifty ended in another state."}, "notes": ["A learned potential took the relaxation's first steps, and DFT finished it. No distortion of lower symmetry was looked for, except any that an order of spins or orbitals brings, so the crystal may be unstable against one.", "The hull is built from a list of measured and predicted phases of these elements, in the same method. Most of those were relaxed by a learned potential and then loosely by DFT, which in a few left the potential's cell as it was.", "In our tests the cohesive energies of 22 transition metals missed by 0.4 eV per atom on average, and a compound carries its elements' errors in proportion.", "The states at the Fermi level are averaged over about 0.1 eV.", "A label such as Ca1 counts that element's sites, in the structure's order.", "The formation energy is relative to fcc Ca, fcc Cu and α-Ga.", "Our list of phases has no other structure of this formula, so none was compared."], "values": {"formation_energy_eV_per_atom": -0.427, "energy_above_hull_meV_per_atom": 20, "cohesive_energy_eV_per_atom": 3.17, "band_gap_eV": 0.0, "states_at_fermi_level_per_eV_per_atom": 0.49, "unenhanced_sommerfeld_coefficient_mJ_per_K2_per_mol_of_atoms": 1.15, "density_g_per_cm3": 4.27, "volume_Å3_per_atom": 22.02, "magnetic_order": "none", "dimensions_of_bonding": 3, "is_polar": false, "nearest_neighbours_Å": {"Cu–Ga": 2.52, "Ca–Ga": 3.06, "Ca–Cu": 3.08}, "neighbours": {"Ca1": "4 Cu (2 at 3.08, 1 at 3.09 and 1 at 3.18 Å), 7 Ga at 3.12 to 3.31 Å and 4 Ca (1 at 3.72, 2 at 3.73 and 1 at 3.74 Å)", "Ca2": "6 Ga at 3.06 to 3.23 Å, 2 Cu at 3.34 Å and 6 Ca at 3.63 to 3.83 Å", "Cu": "4 Ga (3 at 2.52 and 1 at 2.72 Å) and 6 Ca at 3.08 to 3.34 Å", "Ga1": "3 Cu (2 at 2.52 and 1 at 2.72 Å), 1 Ga at 2.73 Å and 6 Ca at 3.10 to 3.31 Å", "Ga2": "1 Cu at 2.52 Å, 1 Ga at 2.55 Å (Cu–Ga–Ga 124°) and 7 Ca at 3.06 to 3.23 Å"}, "shortest_distances_of_other_pairs_Å": {"Cu–Cu": 3.7}, "lowest_mixture_of_other_formulas": [{"formula": "CaCuGa", "space_group": "Imm2", "share_of_atoms": 0.6, "formation_energy_eV_per_atom": -0.389, "structure_is_by_analogy": true}, {"formula": "CaGa", "space_group": "Cmcm", "share_of_atoms": 0.4, "formation_energy_eV_per_atom": -0.534, "structure_is_from": "the Materials Project"}], "energy_above_that_mixture_meV_per_atom": 20}, "structure": {"cell": {"a": 10.404, "b": 4.456, "c": 10.82, "beta": 118.61}, "sites": [["Ca", "4i", 0.012, 0, 0.3331], ["Ca", "4i", 0.1972, 0, 0.1123], ["Cu", "4i", 0.2746, 0, 0.6464], ["Ga", "4i", 0.3507, 0, 0.4388], ["Ga", "4i", 0.4983, 0, 0.1168]], "relaxed_in": "r²SCAN", "before_relaxation": {"source": "a calculated one from the Alexandria database", "space_group": "C2/m", "cell": {"a": 10.544, "b": 4.478, "c": 10.879, "beta": 118.4}, "sites": [["Ca", "4i", 0.0102, 0, 0.3326], ["Ca", "4i", 0.1958, 0, 0.1114], ["Cu", "4i", 0.2752, 0, 0.6467], ["Ga", "4i", 0.3503, 0, 0.4391], ["Ga", "4i", 0.4955, 0, 0.1181]]}}, "notes_on_the_results": {"notes": ["The relaxed crystal is itself among the listed phases, one from Alexandria.", "No lower state came from starting with parallel or opposed spins."]}, "run_times": {"relaxation_and_ground_state": ["The learned potential PET-MAD, first guess at the structure, which DFT may not use (10 atoms): 14 s on 4 vCPUs (AMD EPYC).", "r²SCAN single point, 3 runs (10 atoms): from 14 s (162 k-points, light settings) to 24 s (50 k-points, spin-polarised) on 4 vCPUs (AMD EPYC), summing to 54 s.", "r²SCAN single point, 8 runs: from 11 s (10 atoms, 192 k-points, spin-polarised, light settings) to 21 s (20 atoms, 81 k-points, spin-polarised, light settings) on 16 vCPUs (AMD EPYC), summing to 2.0 min.", "r²SCAN relaxation (10 atoms, 196 k-points, 5 steps): 16 s on 16 vCPUs (AMD EPYC).", "r²SCAN single point with band energies (10 atoms, 240 k-points, bands at 283 k-points): 12 s on 16 vCPUs (AMD EPYC).", "Together these used 45 vCPU-minutes."]}}